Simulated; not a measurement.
{"formula": "Ce3Au3Bi4", "space_group": "I-43d", "property": "Mössbauer parameters", "of": {"nucleus": "197Au"}, "method": {"name": "r²SCAN+rVV10", "program": "dft", "known_error": "Those of linear gold(I) were 11 to 38% too small, and those of square-planar gold(III) up to 1.9 mm/s off, most of all where the measured one is near zero. These runs use the DFT code's usual PAW data, as the ground state did."}, "notes": ["The hyperfine field rests on the calculated magnetic order, leaves out its orbital and dipolar parts, which can be as large, and isn't given as a value. It has hardly been tested at this nucleus, and may be several times off.", "Spin–orbit coupling is left out, which can move the gradients at and beside Ce, Au and Bi. In our tests it moved some heavy elements' by next to nothing, and Bi's in Bi₂Se₃ by over half.", "The gradients are those of the magnetic state, whose order, uneven filling of the orbitals or slight distortion can give a site a gradient or an asymmetry that the structure's symmetry forbids.", "The line was fitted to shifts from −1.47 to +2.45 mm/s, so one outside that range may be further off.", "The remaining notes are on the crystal's structure and ground state.", "r²SCAN leaves the 4f electron of trivalent Ce at the Fermi level, which can make an insulator a metal. A partly filled 4f shell has several states in r²SCAN, and a calculation can end in one that is up to 0.1 eV per atom above the lowest.", "The ground state leaves out spin–orbit coupling, which may narrow or close its gap.", "In our tests on intermetallic compounds and pnictides of trivalent Ce, HSE06 narrowed the gap in over a third, and widened it in most others. So the gap in r²SCAN+rVV10 can be too wide as well as too narrow.", "r²SCAN+rVV10 can choose the wrong magnetic order, or give one to a crystal that really has none."], "caution": "The crystal's structure or ground state is in some doubt; see the notes after the results.", "structure": {"cell": {"a": 10.264}, "sites": [["Ce", "12a", 0.375, 0, 0.25], ["Au", "12b", 0.875, 0, 0.25], ["Bi", "16c", 0.0882, 0.0882, 0.0882]], "relaxed_in": "r²SCAN+rVV10", "starting_structure": "a calculated one from the Materials Project"}, "values": {"sites": {"Au": {"isomer_shift_mm_per_s": null, "quadrupole_splitting_mm_per_s": -0.26, "Vzz_1e21_V_per_m2": -2.46, "asymmetry": 0.15, "Vzz_axis": "along ⟨100⟩", "contact_hyperfine_field_T": null}}}, "ground_state": {"method": "r²SCAN+rVV10", "program": "dft", "energy_above_hull_meV_per_atom": 0, "magnetic_order": "antiferromagnetic", "kind_of_order_is_decided_in_this_method": false}, "notes_on_the_results": {"notes": ["The parameters are for atoms at rest. Velocities are for the γ ray of 77.3 keV. The splitting has the sign of eQVzz, for the ground level's tabulated quadrupole moment Q of +547 mb (Stone, IAEA, INDC(NDS)-0833, 2021).", "At Au the isomer shift comes out as +3.83 mm/s.", "At Au the calculation gives a contact hyperfine field of size 0.2 T.", "By Löwdin's projections in the DFT code, Au's d orbitals hold 9.59 electrons, and dxy + dx²−y² − (dxz + dyz)/2 − dz² is +0.01, with z along the axis of Vzz. These counts move charge from anions to cations, so they compare only between sites with like neighbours, and to about 0.03 electron. A positive imbalance makes Vzz more positive, but uneven p orbitals, which aren't counted, often outweigh it.", "The isomer shift is against a source in Pt, from the density at the nucleus by a straight line that is fitted to the measured shifts of 12 sites. It misses those by nearly a fifth of their range, so the shift isn't given as a value.", "The remaining notes are on the crystal's structure and ground state.", "The magnetic order is undecided, since the lowest states are too close to rank with confidence.", "The gap depends on the order: in r²SCAN+rVV10 and on the same k-points, another state, with a net moment of 1.0 μB per formula unit, has a gap that is 0.05 eV narrower.", "The magnetic order is in doubt, since the runs that ranked the orders may have filled the orbitals differently."]}, "run_times": {"this_property": ["r²SCAN+rVV10 single point with electric field gradients (20 atoms, 5×5×5 k-mesh, spin-polarised): 18 min on 4 vCPUs (Intel Xeon).", "r²SCAN+rVV10 single point (20 atoms, 5×5×5 k-mesh, spin-polarised): 36 min on 16 vCPUs (AMD EPYC).", "Together these used 11 vCPU-hours."]}}